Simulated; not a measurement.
{"formula": "Sr3GaN3", "space_group": "P6_3/m", "property": "point defect", "of": {"defect": "O on N's site"}, "method": {"name": "HSE06 supercell at one k-point, with the atoms held where r²SCAN left them after a search in PBEsol, and corrected for its size", "program": "VASP 6.6.1, with our DFT code for the band gap and the permittivities, and pydefect 0.10.1 for the correction"}, "notes": ["Charges from +1 to −1 were calculated, in a supercell of 84 atoms whose images lie 10.8 Å apart. There, at one mean-value k-point, away from Γ, VASP relaxed nine defect structures with PBEsol, and then, with r²SCAN, the best at each charge that the defect held. A relaxation stops, often at its first step in the second functional, once it is predicted to gain under 4 meV more in the first or 8 meV in the second, and that gain is counted. One that runs out of steps may have up to 50 meV left. The size correction (after Kumagai and Oba) uses a static permittivity of 13.7 to 14.3 by axis.", "Only the nearest neighbours are listed, so longer bonds may be left out.", "A shallow level's depth isn't the hybrid's own, since the model takes its mass and permittivity from the study in r²SCAN."], "caution": "Some of these results are doubtful; see the notes after them.", "structure": {"cell": {"a": 7.57, "c": 5.408}, "sites": [["Sr", "6h", 0.358, 0.0719, 0.25], ["Ga", "2c", "1/3", "2/3", 0.25], ["N", "6h", 0.0956, 0.693, 0.25]], "relaxed_in": "r²SCAN", "starting_structure": "a measured one from the Crystallography Open Database"}, "values": {"host_band_gap_eV": 1.42, "stable_charges": [1, 0], "transition_levels": [{"charges": "+1/0", "above_valence_band_eV": 1.41, "below_conduction_band_eV": 0.02, "kind": "shallow donor"}]}, "ground_state": {"method": "r²SCAN", "program": "our DFT code", "energy_above_hull_meV_per_atom": 0, "magnetic_order": "none"}, "notes_on_the_results": {"notes": ["VASP then ran HSE06 on two of the defect's structures and on the perfect cell, with the atoms held. Those are the states that were stable in r²SCAN or might become so, and the hybrid hasn't tested any other charge. The valence-band top is the perfect cell's highest level, moved by r²SCAN's step from its k-point to the true top, and the gap of 1.4 eV is HSE06's by our DFT code.", "As the Fermi level rises through the gap, the defect's charge goes from +1 to 0. (+1/0) is shallow: no deeper state of its electron was found, and a hydrogen-like model with a calculated band mass of 0.24 free-electron masses binds it by roughly 0.017 eV. No negative state was found to be stable in the gap.", "Counting from the valence-band top, the study from r²SCAN's energies, in the same gap, has (+1/0) shallow, about 0.017 eV from the conduction-band bottom by a hydrogen-like model.", "At a charge of +1, it has 1 Ga at 1.94 Å and 5 Sr at 2.52 to 2.81 Å, where N had 1 Ga at 1.91 Å and 5 Sr at 2.55 to 2.72 Å.", "In HSE06 some of the charge is in a band at a charge of 0, so that state is left out.", "At a charge of −1 the extra electrons spread widely from each of the search's usual starting structures that settled in PBEsol, whose conduction band lies too low. So three distorted starting structures were relaxed again at a k-point where that band lies 0.67 eV higher. None gave a settled structure with those electrons localised in the gap. A DX centre isn't ruled out.", "These further numbers aren't settled. A state at a charge of 0 isn't counted, since some of the charge is in a band. If it is counted, then by HSE06's own states, at +1 and 0, (+1/0) lies 0.33 eV inside the conduction band. The energy of so spread an electron depends on the cell. At its one k-point, the perfect crystal's lowest empty level lies 0.60 eV above the conduction-band bottom, and the electron gains up to 0.08 eV by exchange with itself.", "The remaining notes are on the crystal's structure and ground state.", "At its size, the gap in r²SCAN is typically 20 to 40% too narrow, by our tests, and can be under half the real one."], "on_the_method": {"known_error": "Twenty donors' levels were 0.13 eV from measured ones on average, but the eight deeper than 0.1 eV were 0.3 off and the worst 1.2."}}, "run_times": {"this_property": ["Our DFT code, r²SCAN single point (14 atoms, 45 k-points): 5 s on 4 vCPUs (Intel Xeon 6975P-C).", "Our DFT code, HSE06 single point with band energies (14 atoms, 80 k-points, bands at 1 k-point): 49 s on 16 vCPUs (AMD EPYC).", "Our DFT code, r²SCAN single point with band energies (14 atoms, 96 k-points, bands at 4 k-points): 10 s on 4 vCPUs (AMD EPYC).", "Our DFT code, r²SCAN DFPT Γ-point phonons, permittivity and Born charges with their ground state (14 atoms, 96 k-points, further k-points of its own for the field's response): 2.0 min on 4 vCPUs (AMD EPYC 9R45).", "pydefect, finite-size charge corrections, 12 runs: 2 to 5 s each on 4 vCPUs, summing to 27 s.", "Its runs, timed or not, include those on the perfect crystal, and the semilocal search for the defect's structures."]}}